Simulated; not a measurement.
{"formula": "Ag5Ge", "space_group": "Cmmm", "property": "optical response and colour of a metal", "method": {"name": "r²SCAN", "program": "dft", "known_error": "In our tests on 21 metals, its reflectance near 633 nm missed the measured one by 4 percentage points in the median, but by 19 to 28 in copper, TiN and AuAl₂, and in an earlier test by 38 in VN."}, "notes": ["The spectrum is that of independent particles, without local fields or spin–orbit coupling. The free electrons' damping isn't calculated, but taken as 0.1 eV. The transitions between bands are smeared by 0.1 eV, and their lifetimes, which would smooth peaks and dips, are left out.", "A reflectance is a flat surface's at normal incidence, and the colour is that of its mirror reflection in daylight. They and ε are means over polarisations. The film is free-standing and has that mean ε, and the sunlight is AM1.5G. The sphere is far smaller than the wavelength, and a value for a range is a mean over photon energy.", "r²SCAN puts the filled d bands of Ag too high, so any transitions from them begin too low, in a true metal by some tenths of an eV.", "The lowest plasmon is taken as the first energy at which ε₁ rises through zero with an ε₂ under 2, or under 5 if that zero is sharp."], "values": {"unscreened_plasma_energy_of_free_electrons_eV": 6.92, "least_unscreened_plasma_energy_over_polarisations_eV": 6.67, "polarisation_of_plasmon_and_onset": "none, as they are those of the mean ε", "lowest_plasmon_eV": null, "interband_onset_eV": null, "reflectance_percent": {"450 nm": 67, "550 nm": 71, "633 nm": 73, "650 nm": 73}, "permittivity_at_633_nm": {"ε1": -14, "ε2": 14}, "interband_ε2": {"0.5 eV": 89, "0.75 eV": 49, "1 eV": 26, "1.25 eV": 20, "1.5 eV": 16, "2 eV": 13, "3 eV": 5.9, "5 eV": 4.4}, "plasmonic_quality_−ε1/ε2_at_633_nm": 1.0, "colour_CIELAB": {"L*": 88, "a*": 0, "b*": 3, "C*": 3}, "sunlight_absorbed_by_an_opaque_piece_percent": 23, "daylight_through_a_10_nm_film_percent": 30, "width_of_hyperbolic_range_eV": 0.0, "absorption_of_a_small_sphere_in_water_um2_per_um3": {"400 to 700 nm": 22, "700 to 1350 nm": 3.1}, "mean_interband_ε2_from_800_to_2500_nm": 36}, "structure": {"cell": {"a": 4.155, "b": 12.109, "c": 4.13}, "sites": [["Ag", "2a", 0, 0, 0], ["Ag", "4i", 0, 0.3329, 0], ["Ag", "4j", 0, 0.165, 0.5], ["Ge", "2c", 0.5, 0, 0.5]], "relaxed_in": "r²SCAN", "starting_structure": "a calculated one from the Alexandria database"}, "ground_state": {"method": "r²SCAN", "program": "dft", "energy_above_hull_meV_per_atom": 100, "magnetic_order": "none"}, "notes_on_the_results": {"notes": ["The free electrons' plasma energy is 6.92 eV (7.3 along a, 6.7 along b and 6.8 along c). The mean ε₁ first rises through zero at 7.83 eV, but with an ε₂ of 2.3 that is too damped to count as a plasmon. With such a loss a zero counts only if its width is under a fifth of its energy, and this one's width is 5.86 eV. The mean ε has no plasmon up to 23 eV.", "The mean ε₂ of the transitions between bands is already over 1 at 0.3 eV, the lowest energy that is looked at, so no onset is given.", "At 633 nm, by axis, ε is −16 + 11i along a, −15 + 13i along b and −11 + 17i along c. Depending on the polarisation, it reflects 77% along a, 75% along b and 66% along c, a contrast of 11 points.", "The absorption of a small sphere of it in water has no strong, clear peak between 0.5 and 5 eV, but rises to 98 μm² per μm³ by 5 eV. The sphere's plasmon needs ε₁ near −3.5 and a small ε₂.", "From 7.61 eV to 7.91 eV, ε₁ is negative for one polarisation and positive for another. But to count as hyperbolic it has to be larger in size than ε₂ in both, and no such range is 0.05 eV wide. Within that stretch it comes nearest at 7.81 eV, where ε is −0.11 + 2.3i along a, 0.10 + 2.3i along b and −0.05 + 2.3i along c."]}, "run_times": {"this_property": ["r²SCAN single point with independent-particle optics (6 atoms, 576 k-points, 288-point k-mesh for the optics, 88 bands, k·p interpolation between the k-points): 55 s on 4 vCPUs (AMD EPYC)."]}}